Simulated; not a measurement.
{"formula": "Cs3(B12H12)At", "space_group": "R-3m", "property": "relaxed structure and formation energy", "method": {"name": "r²SCAN", "program": "dft", "known_error": "On compounds other than oxides and halides in our tests, it missed measured formation enthalpies by 0.06 eV per atom and volumes by 1.6% on average."}, "notes": ["A learned potential took the relaxation's first steps, and DFT finished it. No distortion of lower symmetry was looked for, except any that an order of spins or orbitals brings, so the crystal may be unstable against one.", "The values with spin–orbit coupling rest on a further run, with no atom moved. All the others leave it out.", "The hull is built from a list of measured and predicted phases of these elements, in the same method. Most of those were relaxed by a learned potential and then loosely by DFT, which in a few left the potential's cell as it was.", "The formation energy leaves out zero-point energy, which matters with so much hydrogen.", "A label such as B1 counts that element's sites, in the structure's order.", "Our list of phases has no other structure of this formula, so none was compared.", "Nearly all the compounds of At from which the hull is built are copies of like elements' compounds, so a missing competing phase is likelier than usual.", "Spin–orbit coupling, left out unless a result names it, is strong in At. In our r²SCAN tests it raised four astatides' formation energies by 0.2 eV per At atom, lowered KAtF₄'s by as much, and narrowed the astatides' gaps by up to 0.9 eV.", "Astatine has no stable isotope, so this crystal is radioactive.", "The gap in r²SCAN is typically 20 to 30% too narrow, by our tests.", "With spin–orbit coupling a gap in r²SCAN is usually too narrow, so it needn't be nearer the real one than the gap without."], "structure": {"cell": {"a": 10.863, "c": 11.992}, "sites": [["Cs", "9d", 0.5, 0, 0.5], ["B", "18h", 0.0545, 0.9455, 0.3879], ["B", "18h", 0.0883, 0.9117, 0.5265], ["H", "18h", 0.0935, 0.9065, 0.3087], ["H", "18h", 0.151, 0.849, 0.5459], ["At", "3a", 0, 0, 0]], "relaxed_in": "r²SCAN", "before_relaxation": {"source": "a guess, made by putting other elements into another crystal's structure, with its cell estimated from like compounds, by learned potentials and a fit to DFT's volumes", "space_group": "R-3m", "cell": {"a": 10.756, "c": 11.989}, "sites": [["Cs", "9d", 0.5, 0, 0.5], ["B", "18h", 0.0551, 0.9449, 0.3879], ["B", "18h", 0.0894, 0.9106, 0.5266], ["H", "18h", 0.0937, 0.9063, 0.3081], ["H", "18h", 0.1526, 0.8474, 0.5464], ["At", "3a", 0, 0, 0]]}}, "values": {"formation_energy_eV_per_atom": -0.507, "energy_above_hull_meV_per_atom": 4, "band_gap_eV": 4.66, "gap_is_direct": true, "least_direct_gap_eV": 4.66, "density_g_per_cm3": 3.05, "volume_Å3_per_atom": 14.59, "magnetic_order": "none", "formation_energy_with_spin_orbit_eV_per_atom": -0.499, "band_gap_with_spin_orbit_eV": 3.94, "least_direct_gap_with_spin_orbit_eV": 3.94, "dimensions_of_bonding": 3, "is_polar": false, "nearest_neighbours_Å": {"B–H": 1.2, "Cs–H": 3.21, "Cs–At": 3.72}, "neighbours": {"Cs": "10 H (4 at 3.21, 4 at 3.34 and 2 at 3.46 Å) and 2 At at 3.72 Å (At–Cs–At 180°)", "B1": "1 H at 1.20 Å and 5 B at 1.78 Å", "B2": "1 H at 1.20 Å and 5 B at 1.78 Å", "H1": "1 B at 1.20 Å and 2 Cs at 3.21 Å", "H2": "1 B at 1.20 Å and 3 Cs (2 at 3.34 and 1 at 3.46 Å)", "At": "6 Cs at 3.72 Å"}, "shortest_distances_of_other_pairs_Å": {"Cs–B": 3.83}, "lowest_mixture_of_other_formulas": [{"formula": "Cs2B12H12", "space_group": "Fm-3", "share_of_atoms": 0.929, "formation_energy_eV_per_atom": -0.427, "structure_is_from": "the Materials Project"}, {"formula": "CsAt", "space_group": "Pm-3m", "share_of_atoms": 0.071, "formation_energy_eV_per_atom": -1.597, "structure_is_by_analogy": true}], "energy_above_that_mixture_meV_per_atom": 4}, "notes_on_the_results": {"notes": ["The formation energy is relative to bcc Cs, α-rhombohedral B, H₂ molecules and solid At₂ (a calculated form, as the solid has never been made).", "The relaxed crystal is itself among the listed phases, one built by analogy with a form of Cs₃B₁₂H₁₂I.", "No moments survive from a start with parallel spins.", "The band gap is direct, at Γ."]}, "run_times": {"relaxation_and_ground_state": ["The learned potential PET-MAD, first guess at the structure, which DFT may not use (28 atoms): 12 s on 4 vCPUs (AMD EPYC).", "r²SCAN single point, 2 runs (28 atoms, 3×3×3 k-mesh): 7 s and 27 s (spin-polarised) on 4 vCPUs (Intel Xeon).", "r²SCAN relaxation, 3 runs (28 atoms): from 15 s to 46 s (both of those: 3×3×3 k-mesh, 7 steps) on 16 vCPUs, summing to 78 s.", "r²SCAN single point with band energies, 2 runs (28 atoms, 3×3×3 k-mesh): 5 s (bands at 23 k-points) and 5 s (bands at 16 k-points) on 16 vCPUs (Intel Xeon).", "r²SCAN+SOC single point with band energies, 2 runs (28 atoms, 3×3×3 k-mesh): 40 s (bands at 8 k-points) and 3.5 min (with a search for the band edges over many further k-points) on 16 vCPUs (Intel Xeon).", "Together these used 93 vCPU-minutes."]}}